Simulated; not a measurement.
{"formula": "TiTa2Te4Se2", "space_group": "P3m1", "property": "band gap", "method": {"name": "HSE06, without phonons or spin–orbit coupling", "program": "dft", "known_error": "In our tests HSE06 gave no result for about one crystal in 500."}, "notes": ["The remaining notes are on the crystal's structure and ground state.", "The magnetic orders were compared without spin–orbit coupling, which is strong on Ta, and can change which is lowest.", "r²SCAN+rVV10 can give a metal moments that are too large, or that the real one lacks, and can choose the wrong order."], "caution": "The crystal's structure or ground state is in some doubt; see the notes after the results.", "values": {"band_gap_eV": null}, "structure": {"cell": {"a": 3.621, "c": 21.06}, "sites": [["Ti", "1a", 0, 0, 0], ["Ta", "1a", 0, 0, 0.345], ["Ta", "1b", "1/3", "2/3", 0.683], ["Te", "1a", 0, 0, 0.5954], ["Te", "1a", 0, 0, 0.7703], ["Te", "1b", "1/3", "2/3", 0.2575], ["Te", "1b", "1/3", "2/3", 0.4325], ["Se", "1b", "1/3", "2/3", 0.0741], ["Se", "1b", "1/3", "2/3", 0.9252]], "relaxed_in": "r²SCAN+rVV10", "starting_structure": "a calculated one from the Alexandria database"}, "ground_state": {"method": "r²SCAN+rVV10", "program": "dft", "energy_above_hull_meV_per_atom": 103, "band_gap_eV": 0.0, "band_gap_with_spin_orbit_eV": 0.0, "magnetic_order": "antiferromagnetic", "kind_of_order_is_decided_in_this_method": false}, "notes_on_the_results": {"notes": ["HSE06 gave no result. It could not be settled whether the bands cross in HSE06.", "The remaining notes are on the crystal's structure and ground state.", "The magnetic order is undecided, since the lowest states are too close to rank with confidence."]}, "run_times": {"this_property": ["HSE06 single point with band energies, 2 runs (36 atoms, 10 k-points, bands at 3 k-points, spin-polarised): 4.8 to 4.9 min each on 32 vCPUs (AMD EPYC).", "PBEsol+U single point, 7 runs (36 atoms, 10 k-points, spin-polarised): 56 s to 1.8 min each on 4 vCPUs, summing to 9.9 min.", "PBEsol+U search for the lowest filling of the orbitals (36 atoms, 10 k-points, spin-polarised, light settings): 18 min on 4 vCPUs (AMD EPYC).", "Together these used 7.0 vCPU-hours."]}}